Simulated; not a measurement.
{"formula": "Mg2Co3O8", "space_group": "P6_3mc", "property": "effective masses", "method": {"name": "r²SCAN+U without spin–orbit coupling or phonons, as the bare bands' conductivity masses, averaged over each edge's carriers at 300 K", "program": "The DFT code and BoltzTraP2 26.3.1"}, "notes": ["A carrier's mass is the harmonic mean over directions.", "The distance to the next band is the least at one k-point, among the states within 0.1 eV of the edge.", "A density-of-states mass is that of one band with both spins which would hold as many carriers.", "The moments are held in their order, which a real crystal may have lost at 300 K. Another order, even of nearly the same energy, can halve or double a heavy mass.", "Values are capped at 50 mₑ. A heavier mass is only rough, and the interpolation's noise can make it far too light.", "These masses can depend strongly on the U, and with the same U two codes differed by a quarter in one of our tests. Real carriers in such a crystal may hop as small polarons, which are left out.", "The remaining notes are on the crystal's structure and ground state.", "In our tests on oxides, the gap in r²SCAN with a U missed measured ones by 0.5 eV on average, and was about as often too wide as too narrow.", "r²SCAN+U can choose the wrong magnetic order, or give one to a crystal that really has none."], "caution": "Some of these results are doubtful; see the notes after them.", "structure": {"cell": {"a": 5.648, "c": 9.236}, "sites": [["Mg", "2b", "1/3", "2/3", 0], ["Mg", "2b", "1/3", "2/3", 0.4033], ["Co", "6c", 0.1641, 0.8359, 0.6802], ["O", "2a", 0, 0, 0.0733], ["O", "2b", "1/3", "2/3", 0.788], ["O", "6c", 0.1575, 0.8425, 0.2788], ["O", "6c", 0.4813, 0.5187, 0.5655]], "relaxed_in": "r²SCAN+U (U = 2.3 eV on Co)", "starting_structure": "a calculated one from the Alexandria database"}, "values": {"electron_mass_mₑ": 2.8, "electron_masses_by_direction_mₑ": {"in the ab plane": 1.9, "along c": "over 50"}, "electron_density_of_states_mass_mₑ": 6.4, "effective_density_of_conduction_states_at_300_K_per_cm3": 4e+20, "conduction_bottom_at": "K", "distance_to_the_next_conduction_band_of_its_spin_eV": 0.0, "distance_to_the_conduction_bottom_of_the_other_spin_eV": 0.47, "hole_mass_mₑ": 8.6, "hole_masses_by_direction_mₑ": {"in the ab plane": 6.5, "along c": 25}, "hole_density_of_states_mass_mₑ": 12, "effective_density_of_valence_states_at_300_K_per_cm3": 9.9e+20, "valence_top_at": "H", "distance_to_the_next_valence_band_of_its_spin_eV": 0.0, "distance_to_the_valence_top_of_the_other_spin_eV": 0.24}, "ground_state": {"method": "r²SCAN+U", "program": "dft", "energy_above_hull_meV_per_atom": 79, "magnetic_order": "ferromagnetic", "kind_of_order_is_decided_in_this_method": false}, "notes_on_the_results": {"notes": ["The conduction band comes within 0.02 eV of its bottom at H too.", "Electrons, whose edge lies at K: 1.89 mₑ in the ab plane and 140 along c, with a harmonic mean of 2.81. Their band comes within 0.02 eV of that edge at H, where the gap counts as direct. Their density-of-states mass, that of one band with both spins which would hold as many carriers as all their valleys do, is 6.36 mₑ. Two bands of one spin meet at the edge. The other spin's edge lies about 0.47 eV higher.", "Two bands of one spin meet at the valence top.", "The remaining notes are on the crystal's structure and ground state.", "The magnetic order is undecided, since the lowest states are too close to rank with confidence.", "The gap depends on the order: in r²SCAN+U and on the same k-points, another state, with opposed spins and no net moment, has a gap that is 0.23 eV wider."], "on_the_method": {"known_error": "We have no test on magnets or on bands as narrow as its holes', whose masses depend strongly on the functional and the U, and whose real carriers often hop as small polarons."}}, "run_times": {"this_property": ["r²SCAN+U single point with band energies, 6 runs (26 atoms, 192 k-points, spin-polarised): from 27 s (bands at 1 k-point) to 4.2 min (bands at 320 k-points) on 16 vCPUs, summing to 9.7 min.", "BoltzTraP2, band interpolation and Boltzmann transport (26 atoms, 18 bands, 150 irreducible k-points): 9 s on 4 vCPUs (AMD EPYC).", "Together these used 2.6 vCPU-hours."]}}